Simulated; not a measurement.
{"formula": "Mg2VSbO6", "space_group": "R3", "property": "lattice thermal conductivity", "of": {"temperature_K": 300}, "method": {"name": "the phonons' Boltzmann equation with three-phonon, four-phonon and isotope scattering but none by spins, and wave-like tunnelling between branches, on forces from r²SCAN", "program": "The DFT code, phono3py 4.13 and FourPhonon 1.3, with our own scripts for the force constants", "known_error": "In our test of r²SCAN near 300 K on 44 crystals that are bonded in three dimensions, it lay typically 13% above single crystals' measured values and 50% above polycrystals', and one in ten was off by a factor of 2. None of those was a metal or a magnet, or held hydrogen."}, "notes": ["The conductivity is a mean over directions, for the perfect lattice as it is at 0 K, whether or not that survives to this temperature.", "The force constants were fitted to the forces in 70 randomly displaced supercells, with Born charges found by perturbation theory with PBEsol+U, on the crystal as relaxed in that, with a U of 2.4 eV on V.", "The strongest bonds set the cubic forces' share, which says little of a loosely held atom.", "The carriers' medians are weighted by the heat that each mode carries, and that of the free path needn't be the product of the other two. These medians follow whichever modes still carry the heat, so more scattering can raise them.", "Branches are counted from the lowest at each wavevector.", "The phonons' mesh has 1,089 wavevectors, and a listed mode's share of the heat is that of all its equivalent wavevectors together. The modes nearest Γ also stand for the longer waves that the mesh misses, so their shares, and those of the lowest frequencies, depend on the mesh.", "Tunnelling between branches is in the conductivity, and is left out of the shares of the heat and of the medians.", "The crystal is taken as perfectly ordered, and any mixing of its elements on one kind of site, as in a solid solution, would usually lower the conductivity, and greatly if their masses differ widely.", "An element's sites are numbered in the order in which the structure lists them.", "The heat capacity and the diffusivity too are the vibrations' alone.", "Wavevectors q are in the reciprocal axes of the conventional cell.", "The values leave out spin–orbit coupling.", "The remaining notes are on the crystal's structure and ground state.", "r²SCAN can choose the wrong magnetic order, or give one to a crystal that really has none."], "caution": "The crystal's structure or ground state is in some doubt; see the notes after the results.", "values": {"conductivity_W_per_m_K": 12, "conductivity_by_axis_W_per_m_K": {"a": 12, "b": 12, "c": 13}, "isotopically_pure_conductivity_W_per_m_K": 12, "conductivity_in_100_nm_grains_W_per_m_K": 7.1, "frequency_below_which_heat_is_carried_in_100_nm_grains_cm-1": {"50%": 110, "90%": 297}, "percent_of_heat_by_the_lowest_three_branches_in_100_nm_grains": 82, "lattice_thermal_diffusivity_mm2_per_s": 4.2, "isochoric_heat_capacity_MJ_per_m3_K": 2.91, "heat_carriers": {"median_free_path_nm": 55, "median_speed_km_per_s": 4.1, "median_lifetime_ps": 12, "percent_of_heat_capacity_that_carries_half_the_heat": 0.72}, "frequency_below_which_heat_is_carried_cm-1": {"50%": 86, "90%": 192}, "percent_of_heat_by_frequency_cm-1": {"0 to 50": 19, "50 to 100": 39, "100 to 150": 28, "150 to 200": 4, "200 to 250": 3, "250 to 300": 1, "300 to 350": 2, "over 350": 4}, "percent_of_heat_by_branch": {"1": 22, "2": 38, "3": 30, "4": 1, "5": 1, "6": 1, "7 to 30": 7}, "modes_that_carry_the_most_heat": [{"branch": 3, "at": "q = (1/11, 0, 0)", "equivalent_wavevectors": 6, "frequency_cm-1": 54, "speed_km_per_s": 7.8, "lifetime_ps": 39, "percent_of_heat": 7.0}, {"branch": 2, "at": "q = (1/11, 0, 1/3)", "equivalent_wavevectors": 6, "frequency_cm-1": 46, "speed_km_per_s": 4.4, "lifetime_ps": 78, "percent_of_heat": 4.5}, {"branch": 2, "at": "q = (1/11, 0, 0)", "equivalent_wavevectors": 6, "frequency_cm-1": 30, "speed_km_per_s": 4.5, "lifetime_ps": 66, "percent_of_heat": 3.9}, {"branch": 3, "at": "q = (0, 0, 1/3)", "equivalent_wavevectors": 2, "frequency_cm-1": 62, "speed_km_per_s": 7.5, "lifetime_ps": 49, "percent_of_heat": 3.8}, {"branch": 2, "at": "q = (0, 1/11, 1/3)", "equivalent_wavevectors": 6, "frequency_cm-1": 47, "speed_km_per_s": 4.4, "lifetime_ps": 64, "percent_of_heat": 3.8}, {"branch": 3, "at": "q = (1/11, 0, 1/3)", "equivalent_wavevectors": 6, "frequency_cm-1": 81, "speed_km_per_s": 7.3, "lifetime_ps": 15, "percent_of_heat": 2.4}, {"branch": 1, "at": "q = (1/11, 0, 0)", "equivalent_wavevectors": 6, "frequency_cm-1": 26, "speed_km_per_s": 4.0, "lifetime_ps": 47, "percent_of_heat": 2.2}, {"branch": 3, "at": "q = (0, 1/11, 1/3)", "equivalent_wavevectors": 6, "frequency_cm-1": 80, "speed_km_per_s": 7.3, "lifetime_ps": 12, "percent_of_heat": 2.0}], "heat_capacity_weighted_anharmonic_linewidth_percent_of_frequency": 1.2, "cubic_forces_at_classical_thermal_displacements_percent_of_harmonic": 15, "four_phonon_percent_of_heat_carrying_phonons_scattering": 3, "tunnelling_percent_of_conductivity": 3}, "structure": {"cell": {"a": 5.144, "c": 13.796}, "sites": [["Mg", "3a", 0, 0, 0], ["Mg", "3a", 0, 0, 0.4993], ["V", "3a", 0, 0, 0.209], ["Sb", "3a", 0, 0, 0.7066], ["O", "9b", 0.0401, 0.3523, 0.7761], ["O", "9b", 0.0418, 0.6838, 0.278]], "relaxed_in": "r²SCAN", "starting_structure": "a calculated one from the Alexandria database"}, "ground_state": {"method": "r²SCAN", "program": "dft", "energy_above_hull_meV_per_atom": 85, "magnetic_order": "antiferromagnetic"}, "notes_on_the_results": {"notes": ["The forces are those of the antiferromagnetic state that was calculated, at 0 K. Its spins then have less symmetry than the crystal, so the fit averages the force constants over their domains, and misses the harmonic forces by 1.4%. Heat that the spins carry is left out, and so is their scattering of phonons. That scattering would lower the lattice's part, above all where the spins are disordered. In our test at 300 K, MnF₂, MnO and MnTe, and NiO and Fe₂O₃ with a U, came out at 0.7 to 1.4 times their measured conductivities, but Cr₂O₃ at 3.4 times.", "The conductivity would be 3% higher without four-phonon scattering, and unchanged in the relaxation-time approximation.", "Our own correction for the longest sound waves, which phono3py's mesh samples poorly, gives 14% of the conductivity.", "The grains' walls are taken to scatter every phonon. The conductivity in grains includes 0.34 W/(m K) of tunnelling, which was calculated again with the walls' scattering added to the modes' widths.", "By the fitted force constants, the lowest optical mode at Γ is 223 cm⁻¹, moving the atoms mostly along c, with 50% of its kinetic energy on Mg (39% on Mg1 and 11% on Mg2), 23% on Sb and 22% on V; and the lowest mode of the waves that double the cell, at q = (0, 0, 3/2), is 127 cm⁻¹, moving the atoms mostly perpendicular to c, with 55% of its kinetic energy on Sb, 29% on O (15% on O1 and 14% on O2) and 16% on Mg (11% on Mg1). A mode can be low because its atoms are heavy, so these shares needn't show which atom is held most loosely.", "A separate calculation of its harmonic spectrum, by frozen waves, found no imaginary mode at its own wavevectors.", "The remaining notes are on the crystal's structure and ground state.", "Without a U, the gap in r²SCAN of a compound with moments on an open d shell can be several times too narrow."]}, "run_times": {"this_property": ["Drawing of randomly displaced supercells: 3 s on 4 vCPUs (AMD EPYC).", "r²SCAN single point, 74 runs (spin-polarised): from 18 s (60 atoms, 12 k-points) to 4.5 min (100 atoms, 12 k-points) on 16 vCPUs, summing to 74 min.", "PBEsol+U single point, 4 runs (20 atoms, spin-polarised): from 10 s (24 k-points, light settings) to 31 s (54 k-points) on 4 vCPUs (Intel Xeon), summing to 80 s.", "PBEsol+U single point (20 atoms, 192 k-points, spin-polarised): 19 s on 16 vCPUs (AMD EPYC).", "PBEsol+U search for the lowest filling of the orbitals, 2 runs (20 atoms, 12 k-points, spin-polarised, light settings): 9 to 34 s each on 4 vCPUs (Intel Xeon).", "PBEsol+U relaxation (20 atoms, 54 k-points, spin-polarised, 6 steps): 15 s on 16 vCPUs (AMD EPYC).", "PBEsol+U single point with band energies, 2 runs (20 atoms, 192 k-points, spin-polarised): 22 s (bands at 22 k-points) and 36 s (bands at 133 k-points) on 16 vCPUs (AMD EPYC).", "PBEsol+U DFPT permittivity and Born charges with their ground state (20 atoms, 72 k-points, further k-points of its own for the field's response, spin-polarised): 51 s on 16 vCPUs (AMD EPYC).", "phono3py and FourPhonon, phonon Boltzmann transport with three-phonon scattering and randomly sampled four-phonon processes, after a fit of force constants to given forces (10 atoms, 1,089 three-phonon q-points): 3.7 min on 16 vCPUs (Intel Xeon).", "Together these used 22 vCPU-hours."]}}